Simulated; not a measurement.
{"series": "La on C's site in different crystals, at a charge of +3, as a scatterer of heat", "what_changes": "the host, in order of its own conductivity", "about": "These values are gathered from the members' own records, and the series may have further members that aren't given here. A pair of members is compared in the methods that have both. The methods disagree on it if two put it in opposite orders, each by more than any stated margin, and it's otherwise too close to tell if one is within that margin. Signs are counted likewise. A percentage is null where the mean size is within the margin. Agreement between methods doesn't show that they're right.", "quantities": [{"quantity": "the thermal resistivity that 1e20 defects per cm³ add at 300 K, in m K/kW", "methods_and_checks": ["Each value is from VASP's force constants in that method, our T-matrix for one defect, and phono3py's Boltzmann equation, with our own sum over the three lowest branches. HSE06 and PBEsol take part of their force constants from r²SCAN, so the three aren't independent. Scattering by free carriers is left out, and for dopants that give them the measured added resistivity is typically four times r²SCAN's. For other impurities r²SCAN's is typically off by a factor of 1.6, either way. Both missed our pass mark of 1.5. Defects nearly always lower the conductivity, so the tally of signs says little here."], "members": [{"member": "4H-SiC", "note": "It's at 2b (0.3333, 0.6667, 0.4381). In r²SCAN the guest has moved 0.9 Å off the site of the C that it replaces, so it isn't a plain substitution.", "r²SCAN": 8.35, "HSE06": 8.13, "PBEsol": 9.07}, {"member": "3C-SiC", "note": "In r²SCAN the guest has moved 0.9 Å off the site of the C that it replaces, so it isn't a plain substitution.", "r²SCAN": 6.77, "HSE06": 6.9, "PBEsol": 7.36}], "agreement": {"all methods": {"on_each_member's_sign": {"agree": 2, "disagree": 0}, "on_each_pair's_order": {"agree": 1, "disagree": 0}}, "HSE06 against r²SCAN": {"on_each_member's_sign": {"agree": 2, "disagree": 0}, "on_each_pair's_order": {"agree": 1, "disagree": 0}, "mean_difference": -0.045, "mean_absolute_difference_as_percent_of_the_mean_size": 2.3, "mean_absolute_difference_in_changes_between_members_as_percent_of_their_mean_size": 22.2}, "PBEsol against r²SCAN": {"on_each_member's_sign": {"agree": 2, "disagree": 0}, "on_each_pair's_order": {"agree": 1, "disagree": 0}, "mean_difference": 0.655, "mean_absolute_difference_as_percent_of_the_mean_size": 8.7, "mean_absolute_difference_in_changes_between_members_as_percent_of_their_mean_size": 8.2}}}, {"quantity": "the fall in the conductivity, as a mean over directions, at 300 K with 1e20 defects per cm³, in per cent", "methods_and_checks": ["Each value is from VASP's force constants in that method, our T-matrix for one defect, and phono3py's Boltzmann equation, with our own sum over the three lowest branches. HSE06 and PBEsol take part of their force constants from r²SCAN, so the three aren't independent. Scattering by free carriers is left out, and for dopants that give them the measured added resistivity is typically four times r²SCAN's. For other impurities r²SCAN's is typically off by a factor of 1.6, either way. Both missed our pass mark of 1.5. Defects nearly always lower the conductivity, so the tally of signs says little here."], "members": [{"member": "4H-SiC", "note": "It's at 2b (0.3333, 0.6667, 0.4381). In r²SCAN the guest has moved 0.9 Å off the site of the C that it replaces, so it isn't a plain substitution.", "r²SCAN": 77.5, "HSE06": 78.7, "PBEsol": 79.0}, {"member": "3C-SiC", "note": "In r²SCAN the guest has moved 0.9 Å off the site of the C that it replaces, so it isn't a plain substitution.", "r²SCAN": 76.4, "HSE06": 78.1, "PBEsol": 77.3}], "agreement": {"margin": 1.0, "all methods": {"on_each_member's_sign": {"agree": 2, "disagree": 0}, "on_each_pair's_order": {"agree": 0, "disagree": 0, "too_close_to_tell": 1}}, "HSE06 against r²SCAN": {"on_each_member's_sign": {"agree": 2, "disagree": 0}, "on_each_pair's_order": {"agree": 0, "disagree": 0, "too_close_to_tell": 1}, "mean_difference": 1.45, "mean_absolute_difference_as_percent_of_the_mean_size": 1.9, "mean_absolute_difference_in_changes_between_members_as_percent_of_their_mean_size": 45.5}, "PBEsol against r²SCAN": {"on_each_member's_sign": {"agree": 2, "disagree": 0}, "on_each_pair's_order": {"agree": 1, "disagree": 0}, "mean_difference": 1.2, "mean_absolute_difference_as_percent_of_the_mean_size": 1.6, "mean_absolute_difference_in_changes_between_members_as_percent_of_their_mean_size": 54.5}}}, {"quantity": "the guest's mean stiffness against being moved alone, as a change in per cent from that of the atom that it replaces", "methods_and_checks": ["Each value is from VASP's force constants in that method, our T-matrix for one defect, and phono3py's Boltzmann equation, with our own sum over the three lowest branches. HSE06 and PBEsol take part of their force constants from r²SCAN, so the three aren't independent. Scattering by free carriers is left out, and for dopants that give them the measured added resistivity is typically four times r²SCAN's. For other impurities r²SCAN's is typically off by a factor of 1.6, either way. Both missed our pass mark of 1.5."], "members": [{"member": "4H-SiC", "note": "It's at 2b (0.3333, 0.6667, 0.4381). In r²SCAN the guest has moved 0.9 Å off the site of the C that it replaces, so it isn't a plain substitution.", "r²SCAN": -19.0, "HSE06": -18.0, "PBEsol": -20.0}, {"member": "3C-SiC", "note": "In r²SCAN the guest has moved 0.9 Å off the site of the C that it replaces, so it isn't a plain substitution.", "r²SCAN": -20.0, "HSE06": -20.0, "PBEsol": -21.0}], "agreement": {"margin": 2.0, "all methods": {"on_each_member's_sign": {"agree": 2, "disagree": 0}, "on_each_pair's_order": {"agree": 0, "disagree": 0, "too_close_to_tell": 1}}, "HSE06 against r²SCAN": {"on_each_member's_sign": {"agree": 2, "disagree": 0}, "on_each_pair's_order": {"agree": 0, "disagree": 0, "too_close_to_tell": 1}, "mean_difference": 0.5, "mean_absolute_difference_as_percent_of_the_mean_size": 2.6, "mean_absolute_difference_in_changes_between_members_as_percent_of_their_mean_size": null}, "PBEsol against r²SCAN": {"on_each_member's_sign": {"agree": 2, "disagree": 0}, "on_each_pair's_order": {"agree": 0, "disagree": 0, "too_close_to_tell": 1}, "mean_difference": -1.0, "mean_absolute_difference_as_percent_of_the_mean_size": 5.1, "mean_absolute_difference_in_changes_between_members_as_percent_of_their_mean_size": null}}}]}